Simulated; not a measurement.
{"material": "amorphous Fe₄₄B₃₂Co₂₄", "nominal_atomic_percent": {"B": 32.0, "Co": 24.0, "Fe": 44.0}, "how_its_cells_were_made": "The learned potential PET-OMat-S 1.0 cooled 4 melts of about 100 atoms (starting temperature 2500 to 2700 K) at 68 to 75 K/ps, with its pressure corrected to DFT's, to 45% of their starting temperature, and then to 300 K in a few ps. VASP, in r²SCAN at one k-point, with collinear spin from a ferromagnetic start, then relaxed each glass's atoms and volume at 0 K. So fast a quench leaves more disorder than a real glass has, and the composition may really crystallise or unmix.", "cell": "Number 2 of 3. One cell's values scatter about the glass's.", "atoms_in_the_cell": {"B": 32, "Co": 24, "Fe": 44}, "structure": {"method": "A learned potential's quench, relaxed in r²SCAN by VASP.", "cubic_cell_side_angstrom": 9.813, "positions_angstrom": {"B": [[7.42, 6.94, 6.83], [7.21, 3.69, 9.55], [2.35, 9.31, 1.59], [4.33, 2.69, 1.0], [5.98, 6.95, 1.03], [7.79, 3.23, 4.46], [3.48, 0.99, 4.08], [8.36, 6.48, 3.77], [0.21, 1.67, 1.66], [0.84, 4.82, 7.82], [1.79, 8.22, 0.31], [7.18, 2.68, 2.76], [4.65, 7.55, 3.19], [8.37, 0.84, 7.56], [1.81, 7.36, 4.73], [3.11, 4.57, 6.12], [2.69, 1.54, 8.22], [4.04, 4.45, 0.56], [9.6, 4.53, 6.42], [8.26, 9.5, 3.58], [3.19, 7.16, 8.94], [0.47, 9.06, 9.25], [0.7, 1.03, 5.49], [4.08, 9.2, 6.74], [9.64, 3.83, 4.64], [0.48, 2.72, 0.3], [2.29, 5.37, 2.74], [6.97, 1.02, 6.53], [9.06, 6.34, 2.2], [0.86, 5.91, 1.89], [8.35, 8.95, 0.3], [5.78, 6.77, 7.46]], "Co": [[6.27, 1.88, 0.53], [8.96, 5.97, 7.92], [2.61, 1.54, 2.07], [4.39, 5.94, 2.02], [7.86, 7.98, 2.04], [1.56, 5.85, 6.17], [8.88, 8.59, 7.92], [4.92, 6.0, 9.25], [6.07, 9.07, 3.59], [4.08, 0.8, 0.22], [6.44, 6.29, 3.05], [3.77, 2.88, 7.16], [9.0, 1.02, 9.54], [7.61, 7.92, 4.81], [5.04, 0.83, 5.44], [5.0, 5.01, 6.54], [0.42, 5.74, 3.84], [7.12, 2.3, 8.15], [3.99, 9.44, 2.65], [3.5, 3.76, 2.52], [1.98, 4.28, 4.46], [2.3, 7.44, 2.74], [6.89, 0.03, 8.9], [8.44, 3.05, 1.11]], "Fe": [[0.66, 0.88, 7.58], [2.52, 3.11, 9.7], [6.28, 8.8, 6.62], [9.22, 3.33, 8.33], [5.97, 4.07, 1.49], [4.93, 1.01, 7.83], [1.43, 3.11, 6.51], [8.78, 9.75, 5.66], [5.93, 9.18, 1.11], [5.87, 4.09, 3.9], [3.95, 2.98, 4.83], [7.72, 5.55, 0.65], [1.28, 8.71, 6.19], [4.91, 8.41, 8.6], [3.74, 8.52, 4.83], [5.63, 6.86, 5.21], [2.45, 5.88, 0.6], [7.8, 5.19, 5.42], [2.67, 9.21, 8.31], [8.81, 2.44, 6.11], [6.92, 4.93, 7.95], [9.25, 1.75, 3.61], [1.7, 2.16, 4.11], [9.66, 7.2, 0.44], [3.88, 7.96, 0.88], [1.23, 7.1, 8.26], [7.13, 7.41, 9.09], [3.68, 5.85, 4.37], [0.28, 9.43, 1.69], [9.43, 7.05, 5.87], [8.29, 4.5, 2.93], [0.43, 4.81, 0.06], [7.04, 1.28, 4.39], [3.59, 7.09, 6.87], [9.79, 8.09, 3.69], [1.72, 9.6, 3.85], [0.93, 3.68, 2.24], [5.13, 3.5, 8.88], [7.76, 0.73, 1.91], [6.26, 3.04, 6.13], [2.88, 4.99, 8.21], [1.57, 0.91, 0.05], [2.72, 0.9, 6.13], [5.18, 1.72, 2.76]]}}, "density": {"method": "The volume that VASP's r²SCAN gave after the learned potential's quench.", "known_error": "Against 31 measured amorphous metals it was 3% high on average, and its root-mean-square error in a change was 9%.", "g_per_cm3": 7.41}}